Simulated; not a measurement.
{"formula": "SrWON2", "space_group": "P1", "property": "large polarons", "method": {"name": "r²SCAN, by Fröhlich's model and Feynman's solution of it, from the band masses, the Born charges and the vibrations at Γ", "program": "dft", "known_error": "In our tests on six simple semiconductors and halides, the electrons' coupling lay within 20% of the value that follows from measurements in five (listed by Devreese, arXiv:cond-mat/0004497) and was half of it in CuCl (whose measured phonon we took from memory), and holes, edges of d or f bands and compounds of Pb, Bi or Po weren't tested."}, "notes": ["Spin–orbit coupling is left out. Where an edge is made of the levels of W, other than s levels, it can change that carrier's mass severalfold, and the other values change with the mass.", "Masses are in electron masses, at the polar phonons' energy from each band edge, and α is the Fröhlich coupling. The model leaves out short-range forces, which can trap a carrier whatever its α."], "caution": "Some of these results are doubtful; see the notes after them.", "structure": {"cell": {"a": 5.613, "b": 5.664, "c": 9.802, "alpha": 74.53, "beta": 73.71, "gamma": 60.72}, "sites": [["Sr", "1a", 0, 0, 0], ["Sr", "1a", 0.2345, 0.2729, 0.2445], ["Sr", "1a", 0.4874, 0.5349, 0.4836], ["Sr", "1a", 0.7432, 0.7678, 0.7451], ["W", "1a", 0.1028, 0.1576, 0.6115], ["W", "1a", 0.386, 0.3946, 0.8575], ["W", "1a", 0.6352, 0.6164, 0.1075], ["W", "1a", 0.8409, 0.9211, 0.3731], ["O", "1a", 0.2469, 0.7507, 0.2658], ["O", "1a", 0.2693, 0.1867, 0.7797], ["O", "1a", 0.4949, 0.0039, 0.036], ["O", "1a", 0.773, 0.7159, 0.2675], ["N", "1a", 0.0091, 0.5044, 0.5214], ["N", "1a", 0.2609, 0.7146, 0.7431], ["N", "1a", 0.4762, 0.5272, 0.0013], ["N", "1a", 0.5114, 1.0057, 0.5053], ["N", "1a", 0.7396, 0.2472, 0.2466], ["N", "1a", 0.7596, 0.2258, 0.7665], ["N", "1a", 0.9836, 0.507, 1.0007], ["N", "1a", 0.9972, 0.029, 0.4967]], "relaxed_in": "r²SCAN", "starting_structure": "a calculated one from the Open Quantum Materials Database"}, "values": {"electron_frohlich_coupling": 1.28, "electron_polaron_binding_meV": 88, "electron_polaron_mass_m_e": 0.88, "hole_frohlich_coupling": 1.59, "hole_polaron_binding_meV": 110, "hole_polaron_mass_m_e": 1.5, "mean_longitudinal_polar_phonon_meV": 68}, "ground_state": {"method": "r²SCAN", "program": "dft", "energy_above_hull_meV_per_atom": 0, "magnetic_order": "none"}, "notes_on_the_results": {"notes": ["ε∞ is 8.56 and ε₀ is 48.3, and 1/ε∞ − 1/ε₀, as a mean over directions, is 0.0950. The longitudinal polar modes that screen most lie between 39 and 113 meV.", "Electrons, at Γ: the conductivity mass is 0.63, and α uses ⟨√m⟩² = 0.81. Summed over the polar modes, α is 1.28, and with a mean phonon of 67 meV the length √(ħ/2mω) is 8.3 Å. The polaron is bound by 87.6 meV, and its mass is 0.88. With the band's anisotropy, the coupling is taken to add to the polaron's mass as α = 1.79 would in a round band. By direction and band, the masses run from about 0.31 to 6.3 or more, so one mass stands for them only roughly.", "Holes, at Γ: the conductivity mass is 1.0, and α uses ⟨√m⟩² = 1.3. Summed over the polar modes, α is 1.59, and with a mean phonon of 68 meV the length √(ħ/2mω) is 6.6 Å. The polaron is bound by 110 meV, and its mass is 1.5. With the band's anisotropy, the coupling is taken to add to the polaron's mass as α = 2.03 would in a round band. By direction and band, the masses run from about 0.61 to 7.8 or more, so one mass stands for them only roughly. At 0.68 Å⁻¹ from this edge the band is still within 0.05 eV of it, where even the heaviest fitted mass would put it 0.23 eV away. So the band is flatter along that way than the model takes it to be, or has another valley there, and these carriers' values are rough.", "With so narrow a calculated gap, ε∞ and a light band's mass can be far off, and the polarons' values with them.", "The remaining notes are on the crystal's structure and ground state.", "At its size, the gap in r²SCAN is typically 20 to 40% too narrow, by our tests, and can be under half the real one."]}, "run_times": {"this_property": ["r²SCAN DFPT Γ-point phonons, permittivity and Born charges with their ground state (20 atoms, 108 k-points, further k-points of its own for the field's response): 4.7 min on 16 vCPUs (AMD EPYC).", "r²SCAN single point with band energies (20 atoms, 108 k-points, bands at 189 k-points): 58 s on 16 vCPUs (Intel Xeon).", "Together these used 90 vCPU-minutes."]}}